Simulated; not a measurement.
{"material": "amorphous Hf₀.₇Ga₀.₃O₁.₈₅ on monolayer MoS₂", "family": "amorphous insulators on monolayer channels", "design": {"channel": "MoS2", "host": "Hf", "guest": "Ga", "share": 0.3, "nitrogen": 0}, "what": "one periodic stack of amorphous Hf₀.₇Ga₀.₃O₁.₈₅ and monolayer MoS₂, with two interfaces", "formula": "Ga12Hf28Mo12H8O78S24", "method": "A stack is periodic, with one perfect trigonal prismatic sheet of 12 formula units between the two faces of a film of the insulator. The film was melted and quenched alone by the learned potential PET-MAD, with every mass set to 25 u, and four hydrogens on each face, which extra anions balance (two H₂O in an oxide). Restraints kept it within 21 Å, the anions apart, and each hydrogen on an anion near its face. That potential, with D3's dispersion, laid the sheet on the film and set the stack's height. Then r²SCAN+rVV10 relaxed its atoms for up to about eight steps at Γ, and r²SCAN at one other k-point lined up the sheet and the film's middle by the potentials at their atoms. The insulator's edges are medians over 6 cells of the glass alone, which PET-MAD quenched and r²SCAN relaxed. They are from PBE0 with 1/ε∞ of exact exchange, in one snapshot of PET-MAD's zero-point and 300 K vibrations. The sheet is cut from the 2H crystal, as r²SCAN+rVV10 relaxes that. Its edges are the free sheet's in HSE06, each moved as spin–orbit coupling moves r²SCAN's. The code is our DFT code, but for the crystal, the spin–orbit shifts and the glass's ε∞, which are VASP's.", "check_against_measurements": {"summary": "This method failed its check, against 20 barriers for holes by photoemission on MoS₂ and WS₂ of one or more layers. A change of insulator was 1.31 eV off (root mean square), where 0.5 was allowed and predicting no change gives 1.28. The values were 1.0 eV off, and the worst, one each of TiO₂ and ZnO, 2.5 eV. Three changes of channel on silica were 0.95 eV off, against 0.57. Six conduction edges by internal photoemission were from 0.4 eV too low to 1.4 eV too high. These figures are from before hydrogen was tethered to the anions in the melt. The channel's gap, which the barrier for electrons subtracts, is unchecked, as are the density, the permittivity and the bonds.", "properties": {}}, "caveats": ["The barriers rest on the dipoles of the film's faces, which the potential and the assumed amount of hydrogen set, and the standard errors leave that out. The potential feels no long-range field, and nothing keeps a film unpolarised. So a stack's barriers are for the film's middle, between faces whose own can differ by 2 eV. An insulator that is grown on a sheet may meet it quite differently, and its screening of the sheet's gap isn't included.", "A stack has a gap if r²SCAN gives it over 0.3 eV at its one k-point. The others are averaged in, and the mean is unsound if they are the majority.", "By our own rule, a cell is partly crystallised if its cations' strongest Bragg peak is over half a perfect crystal's. Glassy ones have 0.15 to 0.4 of it, and some lie between.", "The hybrid's gaps of these glasses can miss those of real films by about 2 eV either way. Silica's is 9.9 eV against a measured 8.9 (Afanas'ev and Stesmans, 2000).", "The quick quench leaves defects in some films, such as molecules of water, or silicon with under four anions."], "against_photoemission": "This very pair wasn't compared. In the check's HfO₂ on multilayer MoS₂, the barrier for holes is 0.19 eV above the median of 2 series of measurements (whose values span 0.2 eV). This design may miss by another amount.", "this_stack": {"electron_barrier_ev": 1.549, "hole_barrier_ev": 2.331, "r2scan_gap_at_one_k_point_ev": 2.14}, "mean_of_all_stacks": {"electron_barrier_ev": 1.877, "hole_barrier_ev": 2.002, "percent_with_a_gap": 100.0}, "partly_crystallised": false, "strongest_bragg_peak_of_the_cations": 0.177, "closest_pair_across_without_hydrogen": {"atoms": "S–O", "angstrom": 2.98}, "hydrogens_on_no_anion": 0, "oxygens_with_two_or_more_hydrogens": 0, "quench_ps": 14.1, "structure_from_learned_potential": {"lattice_angstrom": [[11.0, 0.0, 0.0], [-5.5, 9.526, 0.0], [0.0, 0.0, 25.538]], "sites_fractional": [["Mo", 0.183, 0.6729, 0.0626], ["S", 0.8496, 0.3404, 0.0018], ["S", 0.8505, 0.3395, 0.1235], ["Mo", 0.3502, 0.0068, 0.0622], ["S", 0.0158, 0.6725, 0.002], ["S", 0.0165, 0.6731, 0.1238], ["Mo", 0.1852, 0.1725, 0.0618], ["S", 0.8498, 0.838, 0.0019], ["S", 0.8508, 0.8405, 0.1237], ["Mo", 0.3509, 0.5063, 0.0628], ["S", 0.0174, 0.1729, 0.0012], ["S", 0.0193, 0.1737, 0.1215], ["Mo", 0.5175, 0.8392, 0.0622], ["S", 0.1845, 0.5067, 0.0016], ["S", 0.183, 0.5061, 0.1234], ["Mo", 0.5178, 0.34, 0.0632], ["S", 0.1831, 0.0048, 0.0014], ["S", 0.1837, 0.0062, 0.1232], ["Mo", 0.6835, 0.6724, 0.0631], ["S", 0.3528, 0.3404, 0.0022], ["S", 0.35, 0.3391, 0.1237], ["Mo", 0.8499, 0.0053, 0.0622], ["S", 0.5175, 0.6722, 0.0019], ["S", 0.5168, 0.6735, 0.1236], ["Mo", 0.6831, 0.1725, 0.0626], ["S", 0.3503, 0.8395, 0.0016], ["S", 0.3517, 0.8411, 0.1221], ["Mo", 0.8496, 0.5065, 0.063], ["S", 0.5172, 0.174, 0.0019], ["S", 0.5166, 0.1724, 0.1236], ["Mo", 0.0168, 0.8391, 0.0628], ["S", 0.6834, 0.5062, 0.0023], ["S", 0.6838, 0.5065, 0.1242], ["Mo", 0.017, 0.34, 0.0621], ["S", 0.6833, 0.0061, 0.0014], ["S", 0.6835, 0.0059, 0.1232], ["O", 0.2191, 0.743, 0.2331], ["O", 0.0613, 0.6807, 0.7072], ["O", 0.7699, 0.351, 0.7743], ["Ga", 0.1909, 0.472, 0.5533], ["Hf", 0.9807, 0.4702, 0.7498], ["Hf", 0.8563, 0.1969, 0.6448], ["Hf", 0.0879, 0.7089, 0.2873], ["O", 0.1892, 0.9077, 0.5187], ["O", 0.2143, 0.767, 0.35], ["Hf", 0.6561, 0.3333, 0.7018], ["O", 0.9221, 0.9493, 0.4274], ["O", 0.6677, 0.7141, 0.3845], ["O", 0.6106, 0.4211, 0.6339], ["Hf", 0.6021, 0.2731, 0.4333], ["O", 0.5009, 0.8526, 0.5953], ["Hf", 0.2802, 0.4032, 0.3891], ["O", 0.388, 0.557, 0.5588], ["O", 0.8612, 0.5857, 0.3587], ["O", 0.445, 0.7663, 0.3937], ["O", 0.6455, 0.6846, 0.6258], ["Ga", 0.073, 0.7826, 0.7703], ["O", 0.752, 0.5475, 0.7261], ["Hf", 0.8133, 0.7422, 0.7079], ["Hf", 0.0693, 0.9, 0.4544], ["O", 0.5104, 0.3233, 0.7513], ["O", 0.1497, 0.9655, 0.3839], ["O", 0.6739, 0.2233, 0.6273], ["Ga", 0.5989, 0.8172, 0.3517], ["O", 0.2511, 0.2567, 0.7714], ["O", 0.4506, 0.1075, 0.5725], ["Hf", 0.4437, 0.3822, 0.822], ["O", 0.5271, 0.0893, 0.3791], ["O", 0.6316, 0.4733, 0.433], ["Hf", 0.6415, 0.5398, 0.3469], ["O", 0.2174, 0.8385, 0.6172], ["O", 0.4174, 0.2034, 0.4629], ["Hf", 0.8369, 0.3871, 0.3337], ["O", 0.9321, 0.6504, 0.5585], ["O", 0.0615, 0.3554, 0.7846], ["Hf", 0.4598, 0.4807, 0.6189], ["Ga", 0.3129, 0.9615, 0.3692], ["Hf", 0.2404, 0.6846, 0.4209], ["O", 0.6624, 0.778, 0.7282], ["O", 0.8939, 0.1331, 0.221], ["Ga", 0.5297, 0.1676, 0.3116], ["Hf", 0.1096, 0.0427, 0.3119], ["Hf", 0.2418, 0.4034, 0.7279], ["O", 0.641, 0.6392, 0.5166], ["O", 0.4681, 0.1255, 0.6937], ["O", 0.421, 0.5271, 0.7746], ["O", 0.1677, 0.5898, 0.6004], ["O", 0.1389, 0.2044, 0.3745], ["Ga", 0.5114, 0.4634, 0.4898], ["O", 0.0709, 0.6921, 0.4523], ["Hf", 0.7374, 0.8052, 0.4575], ["Hf", 0.8046, 0.7236, 0.5707], ["O", 0.9403, 0.0724, 0.6216], ["Ga", 0.1175, 0.9224, 0.637], ["O", 0.3992, 0.1734, 0.8296], ["O", 0.3578, 0.4483, 0.4584], ["O", 0.1635, 0.1758, 0.2532], ["O", 0.8692, 0.7239, 0.4629], ["O", 0.6219, 0.8985, 0.2899], ["Hf", 0.861, 0.3133, 0.5009], ["Hf", 0.9366, 0.1239, 0.3978], ["O", 0.0413, 0.8576, 0.2805], ["O", 0.1643, 0.0495, 0.6909], ["O", 0.9455, 0.1951, 0.4716], ["O", 0.6965, 0.2132, 0.2813], ["Hf", 0.3032, 0.1254, 0.5297], ["O", 0.1284, 0.093, 0.4892], ["O", 0.0515, 0.4818, 0.5136], ["O", 0.4363, 0.4632, 0.3415], ["Ga", 0.7719, 0.511, 0.8006], ["O", 0.3467, 0.3882, 0.8847], ["O", 0.1594, 0.0745, 0.5904], ["Hf", 0.562, 0.7949, 0.6686], ["Ga", 0.878, 0.5805, 0.4309], ["O", 0.2429, 0.93, 0.7776], ["O", 0.3375, 0.9079, 0.4363], ["O", 0.9382, 0.8308, 0.7641], ["Ga", 0.1326, 0.1775, 0.648], ["Hf", 0.3237, 0.1212, 0.7485], ["O", 0.9181, 0.0242, 0.3218], ["O", 0.6869, 0.5944, 0.2753], ["O", 0.8599, 0.8981, 0.531], ["O", 0.4141, 0.8491, 0.6899], ["O", 0.3409, 0.0746, 0.3085], ["O", 0.8377, 0.3928, 0.4242], ["O", 0.4511, 0.3494, 0.5514], ["O", 0.9238, 0.8092, 0.6388], ["Hf", 0.7912, 0.086, 0.2852], ["Hf", 0.2283, 0.6881, 0.6702], ["Hf", 0.1277, 0.7057, 0.5435], ["O", 0.2988, 0.7052, 0.5013], ["Ga", 0.6017, 0.303, 0.5777], ["Ga", 0.4582, 0.7406, 0.539], ["O", 0.6808, 0.018, 0.6662], ["O", 0.1906, 0.5575, 0.7307], ["O", 0.0605, 0.2808, 0.6821], ["Hf", 0.4999, 0.0222, 0.6354], ["O", 0.3887, 0.5942, 0.6668], ["O", 0.7116, 0.9699, 0.4007], ["O", 0.6626, 0.1452, 0.4705], ["O", 0.1553, 0.2988, 0.5689], ["O", 0.7086, 0.3656, 0.5177], ["O", 0.6421, 0.5059, 0.8418], ["O", 0.8734, 0.3694, 0.6854], ["O", 0.8833, 0.2347, 0.3475], ["O", 0.625, 0.34, 0.3489], ["O", 0.5933, 0.85, 0.4913], ["O", 0.1698, 0.4981, 0.3888], ["Hf", 0.5414, 0.9578, 0.4396], ["O", 0.9705, 0.6062, 0.8048], ["O", 0.9642, 0.502, 0.2807], ["Hf", 0.9947, 0.1158, 0.5437], ["O", 0.8682, 0.2139, 0.5654], ["O", 0.3178, 0.3314, 0.6645], ["H", 0.7095, 0.6333, 0.2409], ["H", 0.2767, 0.7976, 0.2043], ["H", 0.9914, 0.1551, 0.2223], ["H", 0.2422, 0.2187, 0.2298], ["H", 0.3376, 0.1083, 0.8554], ["H", 0.4978, 0.6212, 0.7679], ["H", 0.0094, 0.2628, 0.7991], ["H", 0.2627, 0.3766, 0.9005]]}, "structure_after_r2scan": {"lattice_angstrom": [[11.0, 0.0, 0.0], [-5.5, 9.526, 0.0], [0.0, 0.0, 25.538]], "sites_fractional": [["Mo", 0.1956, 0.6087, 0.0625], ["S", 0.8624, 0.2753, 0.0011], ["S", 0.8627, 0.277, 0.1232], ["Mo", 0.3628, 0.9424, 0.0627], ["S", 0.0297, 0.6095, 0.0012], ["S", 0.0286, 0.6084, 0.1236], ["Mo", 0.1966, 0.1088, 0.0623], ["S", 0.8627, 0.7754, 0.0015], ["S", 0.8628, 0.7754, 0.1239], ["Mo", 0.363, 0.4423, 0.0625], ["S", 0.0294, 0.1087, 0.0012], ["S", 0.0304, 0.1087, 0.123], ["Mo", 0.53, 0.7753, 0.0625], ["S", 0.196, 0.4421, 0.0015], ["S", 0.1957, 0.4419, 0.1237], ["Mo", 0.5298, 0.2757, 0.0628], ["S", 0.1965, 0.9421, 0.0013], ["S", 0.1961, 0.9426, 0.1238], ["Mo", 0.6959, 0.6087, 0.0626], ["S", 0.3636, 0.2757, 0.0015], ["S", 0.3626, 0.2755, 0.1238], ["Mo", 0.8628, 0.9421, 0.0626], ["S", 0.5295, 0.6086, 0.0012], ["S", 0.5296, 0.6088, 0.1238], ["Mo", 0.6963, 0.1089, 0.0626], ["S", 0.3629, 0.7756, 0.0015], ["S", 0.3632, 0.7752, 0.1233], ["Mo", 0.8626, 0.4425, 0.0621], ["S", 0.5294, 0.109, 0.0016], ["S", 0.5297, 0.1089, 0.124], ["Mo", 0.0297, 0.7757, 0.0626], ["S", 0.6954, 0.4421, 0.0012], ["S", 0.6967, 0.4425, 0.1238], ["Mo", 0.029, 0.2754, 0.0624], ["S", 0.6963, 0.9422, 0.0014], ["S", 0.6962, 0.9421, 0.1238], ["O", 0.2211, 0.7785, 0.2336], ["O", 0.0578, 0.6987, 0.7067], ["O", 0.7639, 0.3677, 0.7735], ["Ga", 0.1872, 0.49, 0.5519], ["Hf", 0.9751, 0.4898, 0.7488], ["Hf", 0.8501, 0.2151, 0.6446], ["Hf", 0.0851, 0.7263, 0.2875], ["O", 0.1875, 0.9286, 0.5183], ["O", 0.2096, 0.7847, 0.35], ["Hf", 0.6494, 0.3498, 0.7023], ["O", 0.9173, 0.9687, 0.4278], ["O", 0.6638, 0.7332, 0.3847], ["O", 0.6045, 0.4389, 0.634], ["Hf", 0.5973, 0.2914, 0.4328], ["O", 0.4967, 0.8716, 0.5953], ["Hf", 0.2764, 0.4212, 0.3878], ["O", 0.3845, 0.5756, 0.5584], ["O", 0.8591, 0.6039, 0.3577], ["O", 0.442, 0.784, 0.3939], ["O", 0.6423, 0.7036, 0.6265], ["Ga", 0.0673, 0.7996, 0.77], ["O", 0.7467, 0.5648, 0.7263], ["Hf", 0.8069, 0.7587, 0.7077], ["Hf", 0.0638, 0.9189, 0.4551], ["O", 0.505, 0.341, 0.7522], ["O", 0.1443, 0.9832, 0.3843], ["O", 0.6681, 0.2397, 0.6265], ["Ga", 0.5954, 0.8364, 0.3514], ["O", 0.2448, 0.2729, 0.7713], ["O", 0.4441, 0.1273, 0.5731], ["Hf", 0.4362, 0.3995, 0.8228], ["O", 0.5258, 0.1091, 0.3788], ["O", 0.6241, 0.4904, 0.4326], ["Hf", 0.6377, 0.5593, 0.3476], ["O", 0.2172, 0.8592, 0.6174], ["O", 0.4128, 0.2187, 0.4624], ["Hf", 0.8335, 0.404, 0.3327], ["O", 0.9315, 0.6718, 0.5578], ["O", 0.0536, 0.3714, 0.783], ["Hf", 0.4542, 0.4996, 0.6192], ["Ga", 0.3083, 0.9798, 0.3698], ["Hf", 0.2385, 0.7023, 0.4208], ["O", 0.657, 0.7951, 0.7288], ["O", 0.8905, 0.1407, 0.2198], ["Ga", 0.5268, 0.1854, 0.3116], ["Hf", 0.1031, 0.0567, 0.3122], ["Hf", 0.2338, 0.4186, 0.7282], ["O", 0.639, 0.6589, 0.5167], ["O", 0.4629, 0.1428, 0.6942], ["O", 0.4146, 0.5431, 0.7739], ["O", 0.1655, 0.6086, 0.5993], ["O", 0.135, 0.2226, 0.3738], ["Ga", 0.507, 0.4844, 0.4898], ["O", 0.0703, 0.7136, 0.4521], ["Hf", 0.734, 0.8231, 0.4574], ["Hf", 0.8023, 0.7423, 0.5714], ["O", 0.9334, 0.0904, 0.6204], ["Ga", 0.1142, 0.9401, 0.6375], ["O", 0.3916, 0.1908, 0.8303], ["O", 0.3535, 0.4677, 0.4572], ["O", 0.1593, 0.1859, 0.2523], ["O", 0.8646, 0.7405, 0.4607], ["O", 0.6181, 0.9189, 0.2899], ["Hf", 0.857, 0.3336, 0.5008], ["Hf", 0.9332, 0.143, 0.3976], ["O", 0.0296, 0.8692, 0.2822], ["O", 0.1599, 0.0674, 0.6911], ["O", 0.9388, 0.2134, 0.4712], ["O", 0.6937, 0.2315, 0.2807], ["Hf", 0.2981, 0.1468, 0.5298], ["O", 0.1244, 0.1133, 0.4888], ["O", 0.0495, 0.5022, 0.512], ["O", 0.4332, 0.4814, 0.3405], ["Ga", 0.764, 0.5255, 0.8009], ["O", 0.3388, 0.4077, 0.8843], ["O", 0.1538, 0.0914, 0.5907], ["Hf", 0.5584, 0.8146, 0.6692], ["Ga", 0.8802, 0.6007, 0.4296], ["O", 0.2374, 0.9469, 0.7774], ["O", 0.3356, 0.9262, 0.4358], ["O", 0.934, 0.8496, 0.7629], ["Ga", 0.1262, 0.1932, 0.6478], ["Hf", 0.3184, 0.1387, 0.7491], ["O", 0.9126, 0.0404, 0.3224], ["O", 0.6899, 0.6292, 0.2769], ["O", 0.8616, 0.9154, 0.5304], ["O", 0.4093, 0.8668, 0.6902], ["O", 0.337, 0.0932, 0.3098], ["O", 0.8337, 0.4113, 0.4236], ["O", 0.4479, 0.3701, 0.5509], ["O", 0.9204, 0.8273, 0.639], ["Hf", 0.789, 0.1033, 0.2843], ["Hf", 0.226, 0.7048, 0.6696], ["Hf", 0.1267, 0.7264, 0.5431], ["O", 0.2985, 0.7259, 0.5006], ["Ga", 0.5964, 0.3211, 0.5777], ["Ga", 0.4564, 0.7594, 0.5392], ["O", 0.6754, 0.036, 0.6662], ["O", 0.1846, 0.574, 0.7301], ["O", 0.0544, 0.2976, 0.681], ["Hf", 0.4926, 0.0391, 0.6356], ["O", 0.3838, 0.6143, 0.666], ["O", 0.7075, 0.9899, 0.3998], ["O", 0.6595, 0.1645, 0.4704], ["O", 0.1538, 0.3167, 0.5665], ["O", 0.7031, 0.3833, 0.5175], ["O", 0.6349, 0.5221, 0.842], ["O", 0.8676, 0.3882, 0.6846], ["O", 0.8804, 0.2525, 0.3465], ["O", 0.6214, 0.3597, 0.3476], ["O", 0.5925, 0.8703, 0.4918], ["O", 0.1664, 0.5163, 0.3877], ["Hf", 0.5394, 0.9772, 0.4401], ["O", 0.9628, 0.6231, 0.8044], ["O", 0.9653, 0.5195, 0.2807], ["Hf", 0.9888, 0.1354, 0.5429], ["O", 0.8676, 0.2385, 0.5654], ["O", 0.3112, 0.3493, 0.6639], ["H", 0.7665, 0.7008, 0.2572], ["H", 0.2829, 0.7646, 0.211], ["H", 0.9889, 0.165, 0.2199], ["H", 0.2395, 0.2318, 0.2297], ["H", 0.332, 0.1244, 0.8562], ["H", 0.4907, 0.6383, 0.7683], ["H", 0.0031, 0.2803, 0.7991], ["H", 0.2679, 0.4044, 0.9068]]}, "definitions": "The barrier for holes is the channel's valence edge less the insulator's, and that for electrons is the insulator's conduction edge less the channel's. By our own rule, the glass's valence edge passes over one filled level for every 20 anions, which in oxides usually puts it 0.2 to 0.7 eV under the highest, and with nitrogen can put it further. Its conduction edge passes over up to as many empty levels that are spread over fewer than ten atoms.", "run_times": ["r²SCAN and HSE06 on the channel in our DFT code, 2 runs (3 to 12 atoms): 8 to 30 s each on 16 vCPUs (AMD EPYC, Intel Xeon).", "melt, quench and vibrations of the glass with PET-MAD, 6 runs (114 atoms): 1,248 to 3,515 s each on 4 vCPUs (AMD EPYC, Intel Xeon).", "r²SCAN relaxation of the glass in our DFT code, 6 runs (114 atoms): 141 to 385 s each on 16 vCPUs (AMD EPYC).", "levels of the glass in our DFT code, once with HSE06 and twice with dielectric-dependent PBE0, 6 runs (114 atoms): 635 to 1,113 s each on 16 vCPUs (AMD EPYC, Intel Xeon).", "melt and quench of the film with PET-MAD, 16 runs (126 atoms): 1,435 to 2,856 s each on 4 vCPUs (AMD EPYC, Intel Xeon).", "relaxation of the sheet on the film with PET-MAD and D3, 16 runs (162 atoms): 470 to 765 s each on 4 vCPUs (AMD EPYC).", "r²SCAN+rVV10 relaxation of the stack in our DFT code, 16 runs (162 atoms): 79 to 251 s each on 16 vCPUs (AMD EPYC, Intel Xeon)."]}